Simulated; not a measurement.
{"step": "C2H2* → 2 CH*", "face": "Cu(111)", "about": "Part of a network of reactions for the thermal atomic layer deposition of Cu on itself. The slab was cut from the crystal at rev-vdW-DF2's lattice (a = 3.608 Å), and is 6.2 Å thick, with its lowest 50% of atoms held. In rev-vdW-DF2's tests of this slab with Cl, CO and an adatom, a finer k-mesh than the energies' moved an energy of adsorption by up to 0.02 eV (1.4%), a wider cell (where the site was the same) by 0.03 eV (2.2%), and more held layers by 0.04 eV (3.0%), where the percentages are of those energies' mean size.", "method": "Plane-wave PAW DFT in our DFT code. rev-vdW-DF2 made the structures and vibrations, from starts that learned potentials proposed, and r²SCAN+rVV10, optB88-vdW and RPBE are single points on those structures. optB88-vdW is close kin to rev-vdW-DF2, so their agreement shows little, and RPBE has no dispersion, so it binds large fragments too weakly. A star marks what is adsorbed. Each fragment is alone in its cell on a clean face, where a film that grows is crowded and rough. Energies are electronic, with no zero-point energy unless they say so. The slab is Cu64, with its lowest 32 atoms held, in a cell of 0.90 nm² by 22.5 Å, with a dipole correction. Its k-mesh is 2×2 shifted for structures and 4×4 shifted for energies, which are extrapolated from a Gaussian smearing of 0.2 eV. Each energy had a search for lower electronic states. rev-vdW-DF2's also tested for a magnet, and the other methods have spin only where it found one. Wavenumbers are with the slab held still, so by the reduced mass the stretch of a bond to one of its atoms is too low, by up to about half where that atom is much the lighter. Reactants and products are each at their lowest found, and apart, from runs that aren't among those timed here. Free molecules and solids were relaxed in rev-vdW-DF2 too, in cells and meshes of their own, and each method has one cutoff for them and the slab. Atoms count as bonded within 1.22 times the sum of their covalent radii plus 0.1 Å, and hollows of different stacking aren't told apart.", "search": "The learned potential PET-MAD began 18 scans and 40 guesses with the bonds half made, and refined the lowest, which it also tried at 24 other places. Another learned potential climbed from 32 copies of the lowest tops. DFT tried 2 of the lowest paths, and a lower one may exist. Moves between sites and conformers are taken to be faster than the step. One calculator jumped between all these structures, which is the likely cause of any warning on its trajectory's energy.", "known_errors": ["Against 15 barriers of small molecules on Ru, Rh, Ir and NiAl, derived from measurements (three are those of functionals that match molecular beams, one of them RPBE), the mean absolute error was 0.41 eV (46% of the mean size) in rev-vdW-DF2, 0.50 (55%) in r²SCAN+rVV10, 0.35 (39%) in optB88-vdW and 0.16 (18%) in RPBE. On average rev-vdW-DF2 put the 7 from the gas 0.56 eV (77%) too low, the 5 splittings on the surface 0.29 eV (31%) too low and the 3 recombinations 0.28 eV (22%) too high. In rev-vdW-DF2, 29 differences between them of over 0.2 eV (0.87 on average) were 58% off, and 86% had the right sign. So rev-vdW-DF2 missed our pass mark (0.2 eV and 25%, with differences under 50% off and 85% right in sign). RPBE met it. Trends between faces are barely tested. No measured case had a halogen, a precursor or a large ligand, or was on Mo or a silicide.", "A random 162 steps were searched again on PET-MAD alone, about three times as hard and from another seed. In rev-vdW-DF2 its top was over 0.1 eV lower (about 14% of a typical barrier) in 24, and that much higher in 11. Only 10 of the lower ones were converged saddles that lead to the products, and those were at most 0.5 eV lower.", "As a test of the program alone, VASP made r²SCAN+rVV10 single points on the same structures for 1099 steps of smaller fragments without spin. Its barriers differed from our DFT code's by a mean 0.004 eV (0.6% of their mean size), and by at most 0.03."], "outcome": "The top is a saddle that was converged on DFT's forces, with a negative curvature along its mode. DFT relaxations from its two sides gave the structures before and after it. Those could stop at 0.05 eV/Å, so either may be a shelf and no true minimum.", "top_above_the_reactants_eV": {"rev-vdW-DF2": 2.08, "r²SCAN+rVV10": 2.15, "optB88-vdW": 2.07, "RPBE": 2.12, "range": "0.08 eV, 4% of their mean size (0.08 eV without RPBE)"}, "top_above_the_free_molecule_eV": {"rev-vdW-DF2": 0.61, "r²SCAN+rVV10": 0.24, "optB88-vdW": 0.74, "RPBE": 1.37, "range": "1.13 eV, 153% of their mean size (0.50 eV without RPBE)", "signs": "agree"}, "reaction_energy_eV": {"rev-vdW-DF2": 1.83, "r²SCAN+rVV10": 1.86, "optB88-vdW": 1.81, "RPBE": 1.82, "range": "0.05 eV, 3% of their mean size (0.05 eV without RPBE)", "signs": "agree"}, "rates": {"about": "By transition-state theory, at kT/h over the highest in free energy of the top and the two sides, with no tunnelling, diffusion or count of equivalent paths. Where two fragments meet, a constant is per site, and is to be multiplied by both coverages. The adsorbate's atoms vibrate harmonically on a rigid slab, with imaginary modes and those under 50 cm⁻¹ raised to that, which understates the entropy of what is loosely bound.", "°C": [200, 300, 400], "forward": {"rev-vdW-DF2_zero_point_change_to_the_top_eV": -0.09, "rev-vdW-DF2_prefactor_over_the_top_at_300_°C_per_s": "5.6e+12", "log10_rate_constant_per_s": {"rev-vdW-DF2": [-8.5, -4.8, -2.1], "r²SCAN+rVV10": [-9.3, -5.4, -2.6], "optB88-vdW": [-8.4, -4.7, -2.1], "RPBE": [-9.0, -5.1, -2.4], "range": [0.9, 0.7, 0.5], "range_without_RPBE": [0.9, 0.7, 0.5]}}, "backward": {"rev-vdW-DF2_zero_point_change_to_the_top_eV": 0.0, "rev-vdW-DF2_prefactor_over_the_top_at_300_°C_per_s": "6.5e+12", "log10_rate_constant_per_s": {"rev-vdW-DF2": [10.2, 10.6, 11.0], "r²SCAN+rVV10": [9.8, 10.4, 10.7], "optB88-vdW": [10.0, 10.5, 10.9], "RPBE": [9.6, 10.2, 10.6], "range": [0.6, 0.4, 0.4], "range_without_RPBE": [0.4, 0.2, 0.3]}}, "from_the_gas": {"about": "Of an ideal gas that is trapped at every collision, and then either leaves or takes this step, on 15 sites a nm².", "collisions_per_site_and_s_at_10_Pa": [16000.0, 14000.0, 13000.0], "log10_chance_per_collision": {"rev-vdW-DF2": [-10.1, -8.9, -8.1], "r²SCAN+rVV10": [-6.2, -5.7, -5.4], "optB88-vdW": [-11.4, -10.0, -9.1], "RPBE": [-18.2, -15.6, -13.8], "range": [12.0, 9.9, 8.4], "range_without_RPBE": [5.2, 4.3, 3.7]}}}, "in_rev-vdW-DF2": {"apart": {"C2H2*": "C to 3 Cu (×2)", "CH*": "C to 3 Cu"}, "along_the_path": {"before": {"eV_against_the_top_on_the_structures_mesh": -2.2, "parting_C1–C3_Å": 1.38, "bonded": "C to 3 Cu (×2)"}, "top": {"eV_against_the_top_on_the_structures_mesh": 0.0, "parting_C1–C3_Å": 2.45, "bonded": "C to 3 Cu (×2)"}, "after": {"eV_against_the_top_on_the_structures_mesh": 0.0, "parting_C1–C3_Å": 2.69, "bonded": "C to 3 Cu (×2)"}}, "at_the_top": {"bonds_to_the_slab_Å": {"C1–Cu(s)": [1.92, 1.92, 1.93], "C3–Cu(s)": [1.91, 1.91, 1.94]}, "own_bonds_Å": {"C1–H2": 1.1, "C3–H4": 1.1}, "bader_charge_e": -0.94, "bader_charges_e": {"C1": -0.54, "H2": 0.07, "C3": -0.54, "H4": 0.07}, "work_function_eV": {"clean": 5.02, "with_it": 4.82}, "d_band_centre_of_the_bonded_atoms_when_clean_eV": -2.44, "largest_move_of_a_slab_atom_Å": 0.2, "wavenumbers_cm-1": "277 329 402 416 510 523 594 606 742 764 3026 3029", "structure_Å": "C1 0.00 0.00 1.25; H2 -0.03 -0.05 2.35; C3 -2.45 -0.01 1.26; H4 -2.43 -0.05 2.36; Cu(s) 0.03 -1.52 0.08; Cu(s) -1.24 0.92 0.11; Cu(s) 1.33 0.79 0.09; Cu(s) -2.54 -1.53 0.10; Cu(s) -3.81 0.77 0.11"}}, "notes": ["No barrier was sought between the gas and its adsorbed state."], "doubts": ["Some of these results are doubtful; see the notes after them."], "notes_on_the_results": {"doubts": ["On a rigid slab the saddle has no imaginary mode, so its lowest one is left out of the rates."]}, "run_times": ["a search for a fragment's poses with the learned potential PET-MAD (68 atoms): 121 s on 16 vCPUs (AMD EPYC).", "a search for a step's saddles with the learned potential PET-MAD (68 atoms): 1,381 s on 16 vCPUs (Intel Xeon).", "rev-vdW-DF2 search for a saddle and its ends in our DFT code, with the learned potential PET-MAD choosing the steps, 2 runs (68 atoms): 575 to 672 s each on 16 vCPUs (Intel Xeon).", "rev-vdW-DF2 relaxation of a slab in our DFT code (64 atoms): 33 s on 16 vCPUs (AMD EPYC).", "rev-vdW-DF2 single point on a slab in our DFT code, with a search for lower electronic states, 3 runs (64 to 68 atoms): 61 to 492 s each on 16 vCPUs (AMD EPYC, Intel Xeon).", "r²SCAN+rVV10 single point on a slab in our DFT code, with a search for lower electronic states, 2 runs (64 to 68 atoms): 156 to 173 s each on 16 vCPUs (AMD EPYC).", "optB88-vdW single point on a slab in our DFT code, with a search for lower electronic states, 2 runs (64 to 68 atoms): 51 to 86 s each on 16 vCPUs (AMD EPYC, Intel Xeon).", "RPBE single point on a slab in our DFT code, with a search for lower electronic states, 2 runs (64 to 68 atoms): 42 to 44 s each on 16 vCPUs (AMD EPYC).", "searches for saddles and their ends with a learned potential, and not DFT (68 atoms): 20 s on one shared H100.", "rev-vdW-DF2 force constants of an adsorbate by finite differences in our DFT code (68 atoms): 389 s on 16 vCPUs (Intel Xeon)."]}